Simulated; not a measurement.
{"formula": "CaBeB2O5", "space_group": "P2_1/c", "property": "relaxed structure and formation energy", "method": {"name": "r²SCAN", "program": "dft", "known_error": "On oxides and halides in our tests, it missed measured formation enthalpies by 0.07 eV per atom and volumes by 1% on average. Its competing phases and elements may have used any of our builds. Put on one zero, their energies agreed within 0.13 meV per atom in nine of ten, but about one magnetic run in fifty ended in another state."}, "notes": ["A learned potential took the relaxation's first steps, and DFT finished it. No distortion of lower symmetry was looked for, except any that an order of spins or orbitals brings, so the crystal may be unstable against one.", "The hull is built from a list of measured and predicted phases of these elements, in the same method. Most of those were relaxed by a learned potential and then loosely by DFT, which in a few left the potential's cell as it was.", "A label such as B1 counts that element's sites, in the structure's order.", "The formation energy is relative to fcc Ca, hcp Be, α-rhombohedral B and O₂ molecules.", "Our list of phases has no other structure of this formula, so none was compared.", "The gap in r²SCAN is typically 20 to 30% too narrow, by our tests."], "structure": {"cell": {"a": 5.183, "b": 3.73, "c": 17.171, "beta": 99.62}, "sites": [["Ca", "4e", 0.225, 0.1298, 0.4268], ["Be", "4e", 0.1055, 0.2498, 0.2109], ["B", "4e", 0.2955, 0.5187, 0.5954], ["B", "4e", 0.4032, 0.7336, 0.7874], ["O", "4e", 0.0753, 0.0854, 0.1236], ["O", "4e", 0.16, 0.5358, 0.783], ["O", "4e", 0.2886, 0.7326, 0.5316], ["O", "4e", 0.372, 0.0047, 0.7234], ["O", "4e", 0.4585, 0.6042, 0.3672]], "relaxed_in": "r²SCAN", "before_relaxation": {"source": "a measured one from the Crystallography Open Database", "space_group": "P2_1/c", "cell": {"a": 5.167, "b": 3.756, "c": 17.208, "beta": 99.17}, "sites": [["Ca", "4e", 0.218, 0.1212, 0.4265], ["Be", "4e", 0.1082, 0.238, 0.2122], ["B", "4e", 0.2963, 0.526, 0.5963], ["B", "4e", 0.4003, 0.748, 0.7881], ["O", "4e", 0.0781, 0.0793, 0.1265], ["O", "4e", 0.1501, 0.543, 0.7822], ["O", "4e", 0.2761, 0.737, 0.5321], ["O", "4e", 0.3675, 0.021, 0.7236], ["O", "4e", 0.4552, 0.5934, 0.3698]]}}, "values": {"formation_energy_eV_per_atom": -2.946, "energy_above_hull_meV_per_atom": 0, "cohesive_energy_eV_per_atom": 6.55, "band_gap_eV": 6.51, "gap_is_direct": false, "least_direct_gap_eV": 6.56, "density_g_per_cm3": 3.06, "volume_Å3_per_atom": 9.09, "magnetic_order": "none", "dimensions_of_bonding": 3, "is_polar": false, "nearest_neighbours_Å": {"B–O": 1.35, "Be–O": 1.6, "Ca–O": 2.31}, "neighbours": {"Ca": "9 O at 2.31 to 2.92 Å", "Be": "4 O at 1.60 to 1.64 Å [BeO₄ tetrahedron, angles 103 to 116°]", "B1": "3 O (1 at 1.35, 1 at 1.37 and 1 at 1.40 Å)", "B2": "4 O (1 at 1.45 and 3 at 1.48 Å)", "O1": "1 B at 1.37 Å, 1 Be at 1.60 Å and 2 Ca at 2.37 and 2.62 Å", "O2": "1 B at 1.45 Å, 2 Be at 1.61 and 1.62 Å and 1 Ca at 2.51 Å", "O3": "1 B at 1.35 Å and 4 Ca (2 at 2.31 to 2.55 and 2 at 2.86 to 2.92 Å)", "O4": "2 B at 1.48 Å (120° apart) and 1 Be at 1.64 Å", "O5": "2 B at 1.40 and 1.48 Å (125° apart) and 2 Ca at 2.46 and 2.60 Å"}, "shortest_distances_of_other_pairs_Å": {"Be–Be": 2.64, "Ca–B": 2.89, "Ca–Be": 3.03, "Ca–Ca": 3.6}, "lowest_mixture_of_other_formulas": [{"formula": "CaB2O4", "space_group": "Pccn", "share_of_atoms": 0.778, "formation_energy_eV_per_atom": -2.935, "structure_is_from": "the Materials Project"}, {"formula": "BeO", "space_group": "P6_3mc", "share_of_atoms": 0.222, "formation_energy_eV_per_atom": -2.978, "structure_is_from": "the Materials Project"}], "energy_above_that_mixture_meV_per_atom": -2}, "measured": ["Measured at an unlisted temperature: a = 5.167 Å, b = 3.756 Å, c = 17.208 Å and β = 99.17° (Schaffers and Keszler, Acta Crystallographica C, 1993; COD 2001751). The relaxed volume is 0.7% smaller. In the measured cell, the relaxed fractional coordinates put every atom within 0.07 Å of its measured place.", "Measured: volume 9.16 Å³/atom (diffraction)."], "notes_on_the_results": {"notes": ["Through its 9 O, Ca shares faces with 2 Ca, edges with 4 Ca, 1 Be and 3 B, and corners with 2 Ca, 2 Be and 5 B. Through its 4 O, Be shares an edge with 1 Ca, and corners with 2 Ca, 2 Be (Be–O–Be 110°) and 5 B. Through its 3 O, B1 shares edges with 2 Ca, and corners with 4 Ca, 1 Be and 1 B (B–O–B 125°). Through its 4 O, B2 shares an edge with 1 Ca, and corners with 1 Ca, 4 Be and 3 B (B–O–B 120 to 125°).", "The relaxed crystal is itself among the listed phases, one from the Materials Project, and the Materials Project or the COD lists a sample in its space group.", "No moments survive from a start with parallel spins.", "The band gap is indirect, from a point near k = (0.41, 0.46, −0.35) to Γ. The least direct gap lies at Γ. Here k is in the reciprocal axes of the conventional cell."]}, "run_times": {"relaxation_and_ground_state": ["The learned potential PET-MAD, first guess at the structure, which DFT may not use (36 atoms): 22 s on 4 vCPUs (Intel Xeon).", "r²SCAN single point, 2 runs (36 atoms): 8 s (32 k-points, spin-polarised) and 11 s (120 k-points) on 16 vCPUs (AMD EPYC).", "r²SCAN relaxation (36 atoms, 32 k-points, 6 steps): 10 s on 16 vCPUs (AMD EPYC).", "r²SCAN single point with band energies, 3 runs (36 atoms, 32 k-points): from 9 s (bands at 21 k-points) to 12 s (bands at 66 k-points) on 16 vCPUs (AMD EPYC), summing to 30 s.", "Together these used 17 vCPU-minutes."]}}